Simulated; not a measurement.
{"formula": "Cs2TlAgBr6", "space_group": "Fm-3m", "property": "the band gap in LAK, TASK, mTASK or HLE17, semilocal stand-ins for a hybrid", "method": {"name": "a meta-GGA made for gaps, starting from the crystal as relaxed in r²SCAN+rVV10", "program": "VASP 6.6.1", "settings": {"functional": "HLE17"}, "run_in": "HLE17", "in_general": "Each meta-GGA is self-consistent on the ground state's structure and magnetic order, without spin–orbit coupling. Against measured gaps, our mean signed errors for s–p semiconductors and for insulators over 4.5 eV were: TASK +0.1 and −0.5 eV, mTASK +0.4 and +0.5, LAK −0.2 and −2.4, HLE17 −0.3 and −1.7, and r²SCAN −0.6 and −2.5. All were low for oxides with empty d shells, and TASK averaged −0.7 in oxides and fluorides. VASP gives the levels, and our own scripts find the band edges. Any check in GPAW calls Libxc through a wrapper of our own for LAK and HLE17, and makes some of its PAW files afresh.", "caveats": ["HLE17's authors scaled its exchange and correlation empirically, partly to match semiconductors' measured band gaps, and this crystal may have been among those used."]}, "structure": {"cell": {"a": 11.046}, "sites": [["Cs", "8c", 0.25, 0.25, 0.25], ["Tl", "4a", 0, 0, 0], ["Ag", "4b", 0.5, 0.5, 0.5], ["Br", "24e", 0.2521, 0, 0]], "relaxed_in": "r²SCAN+rVV10", "starting_structure": "a calculated one from the Materials Project"}, "values": {"band_gap_in_HLE17_in_eV": 0, "excess_of_the_least_direct_gap_over_the_band_gap_in_HLE17_in_eV": null}, "notes_on_the_results": {"notes": ["Band gap in HLE17, by VASP, on the structure that r²SCAN+rVV10 gave: none, as the valence and conduction bands overlap, by at least 0.07 eV. The valence bands' top is at Γ, and the conduction bands' bottom at a point near k = (0.11, 0.11, 0.11). The bands cross or nearly do, for instance at Γ. It was run without spin, as the ground state has no moments, so a gap that needs moments, as a Mott insulator's does, would be missed. Here k is in the reciprocal axes of the conventional cell.", "Band gap in r²SCAN+rVV10 itself, by our DFT code in the ground state: none, as the valence and conduction bands overlap, by at least 0.19 eV. The valence bands' top is at Γ, and the conduction bands' bottom at a point near k = (0.17, 0.17, 0.17). The bands cross or nearly do, for instance at Γ."]}, "run_times": {"this_calculation": ["VASP, HLE17 ground state and band-edge search (10 atoms, 4×4×4 k-mesh): 7.9 min on 16 vCPUs (AMD EPYC)."]}}